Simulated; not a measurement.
{"formula": "CsSrNpBr6", "space_group": "P-31c", "property": "Bader charges", "method": {"name": "r²SCAN+U (U = 1 eV on Np), with Bader's analysis of the density", "program": "our DFT code", "known_error": "In our tests on over 100 crystals, our DFT code's and VASP's mean charges of an element differed by 0.01 e in the median, and by about 0.3 e at most, in perchlorates, where our DFT code's match a calculation with all the electrons."}, "notes": ["A Bader charge is not an oxidation state: in a salt it's usually smaller, and in an alloy it also counts how the atoms share the space.", "Our own script averages the atoms' charges, and gives any maximum of the density on a bond between two like atoms of a non-metal or metalloid to those atoms.", "The values leave out spin–orbit coupling.", "The remaining notes are on the crystal's structure and ground state.", "The ground state's moments on neptunium are the spins alone, without the orbital moments that spin–orbit coupling brings. The real moments on neptunium, and their order, may be quite different, or they may vanish.", "With spin–orbit coupling a gap in r²SCAN+U is usually too narrow, so it needn't be nearer the real one than the gap without.", "r²SCAN+U can choose the wrong magnetic order, or give one to a crystal that really has none."], "caution": "The crystal's structure or ground state is in some doubt; see the notes after the results.", "structure": {"cell": {"a": 7.864, "c": 15.332}, "sites": [["Cs", "2b", 0, 0, 0], ["Sr", "2c", "1/3", "2/3", 0.25], ["Np", "2d", "2/3", "1/3", 0.25], ["Br", "12i", 0.0124, 0.3798, 0.6416]], "relaxed_in": "r²SCAN+U (U = 1 eV on Np)", "starting_structure": "a calculated one from the Alexandria database"}, "values": {"mean_charges_e": {"Cs": 0.89, "Sr": 1.6, "Np": 2.01, "Br": -0.75}, "mean_basin_volumes_Å3": {"Cs": 41.5, "Sr": 19.8, "Np": 22.5, "Br": 45.2}}, "ground_state": {"method": "r²SCAN+U", "program": "our DFT code", "energy_above_hull_meV_per_atom": 32, "magnetic_order": "ferromagnetic", "kind_of_order_is_decided_in_this_method": false}, "notes_on_the_results": {"notes": ["The basins leave out 14% of the cell, where the density is under 0.001 electrons per bohr³.", "The remaining notes are on the crystal's structure and ground state.", "The magnetic order is undecided, since the lowest states are too close to rank with confidence. The spins lie 7.9 Å or more apart and hardly couple, so they would be paramagnetic at all but the lowest temperatures."]}, "run_times": {"this_property": ["Our DFT code, r²SCAN+U single point with Bader charges (18 atoms, 75 k-points, spin-polarised): 49 s on 16 vCPUs (Intel Xeon)."]}}